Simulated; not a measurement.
{"formula": "KNa2BiBr6", "space_group": "R3", "property": "refractive index and optical absorption", "method": {"name": "r²SCAN+rVV10 by independent particles, moved to HSE06's gap, without excitons, local fields, phonons or spin–orbit coupling", "program": "dft", "known_error": "In our tests on 54 crystals with direct gaps over 1.2 eV, it missed the refractive index measured below the gap by 3% on average, while Abbe numbers were about a quarter too high, and absorption near the edge was often only half the measured."}, "notes": ["The onsets share the error of HSE06's gap. In our tests on 56 compounds of Tl, Pb or Bi, HSE06 without spin–orbit coupling missed the measured gap by 0.5 eV on average, and was usually too wide.", "Coordinates of k are in the reciprocal axes of the conventional cell.", "The remaining notes are on the crystal's structure and ground state.", "Without spin–orbit coupling, the gap in r²SCAN+rVV10 of a compound of Pb, Bi or Po can be far wider than the real one, as it is in PbTe and Bi₂Te₃.", "With spin–orbit coupling a gap in r²SCAN+rVV10 is usually too narrow, so it needn't be nearer the real one than the gap without."], "caution": "Some of these results are doubtful; see the notes after them.", "structure": {"cell": {"a": 7.488, "c": 20.252}, "sites": [["K", "3a", 0, 0, 0], ["Na", "3a", 0, 0, 0.1962], ["Na", "3a", 0, 0, 0.7116], ["Bi", "3a", 0, 0, 0.5185], ["Br", "9b", 0.0064, 0.3456, 0.7789], ["Br", "9b", 0.0685, 0.717, 0.2751]], "relaxed_in": "r²SCAN+rVV10", "starting_structure": "a calculated one from the Alexandria database"}, "values": {"refractive_index_at_long_wavelengths": 1.9, "electronic_permittivity": 3.62, "refractive_index_at_589_nm": 1.98, "refractive_index_at_589_nm_by_polarisation": {"across c": 1.98, "along c": 1.97}, "birefringence_at_long_wavelengths": 0.004, "birefringence_at_589_nm": 0.006, "abbe_number": 17, "onset_of_direct_absorption_at_1_per_μm_eV": 4.58, "onset_above_band_gap_eV": 0.09, "onset_of_direct_absorption_at_10_per_μm_eV": 4.6, "direct_absorption_at_589_nm_per_μm": 0, "efficiency_of_an_ideal_solar_cell_0.5_μm_thick_by_direct_absorption_percent": 0.0}, "ground_state": {"method": "r²SCAN+rVV10", "program": "dft", "energy_above_hull_meV_per_atom": 27, "magnetic_order": "none"}, "notes_on_the_results": {"notes": ["Every transition is moved up by 0.51 eV, which makes the least direct gap 4.58 eV, as in HSE06. The band gap in HSE06 is 4.49 eV, and without phonons nothing is absorbed between the two.", "The transition across r²SCAN+rVV10's least direct gap, at a point near k = (0.38, −0.19, 0.22), is allowed: its Kane energy 2|p|²/m is 1.43 eV, as a mean over polarisations (1.8 across c and 0.62 along c). Another strong transition lies only 0.12 eV higher, and isn't counted.", "Up to 12 eV, the mean ε₂, smoothed by 0.1 eV, has peaks of 7.3 at 4.8 eV, 8.5 at 5.7 eV and 4.4 at 9.2 eV.", "Spin–orbit coupling, which is left out, narrows the least direct gap by 1.26 eV, and may move the onsets by as much."]}, "run_times": {"this_property": ["HSE06 single point with band energies (10 atoms, 16 k-points, bands at 6 k-points): 26 s on 16 vCPUs (Intel Xeon).", "r²SCAN+rVV10 single point with independent-particle optics (10 atoms, 4×4×4 k-mesh, 99 bands, k·p interpolation between the k-points): 49 s on 4 vCPUs (Intel Xeon).", "r²SCAN+rVV10 single point with independent-particle optics (10 atoms, 4×4×4 k-mesh, 1 k-point for the optics, 28 empty bands): 75 s on 4 vCPUs (Intel Xeon).", "Together these used 15 vCPU-minutes."]}}